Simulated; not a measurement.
{"film": "amorphous In–Ga oxide (In:Ga = 2:1)", "defect": "an oxygen vacancy", "method": "Plane-wave PAW DFT in VASP 6.6.1, with the potentials In_d, Ga_d_GW, Zn, O and H, at 450 eV, in a periodic amorphous cell of about 72 metal atoms, made self-consistent at the one k-point (¼, ¼, ¼). Each run begins with a rough one in PBEsol, which in a charged cell gives a BRMIX warning, as it starts from neutral atoms. Every run is a single point at a structure that r²SCAN relaxed in our DFT code, in a cell that a learned potential had quenched. A defect's structure is a minimum from a search about one site. It needn't be the lowest there, nor its charge the stable one. The cell has one defect for about 100 O, and a uniform background cancels any charge. Its O are matched to the perfect film's by the least movement, which also names any vacant site, and a distance from the defect is from the nearest of that site and its H. r²SCAN and LAK are meta-GGAs, and HSE06 is a screened hybrid. A shift is a core electron's binding energy, as XPS sees it, less its element's mean in the perfect cell. An initial-state shift has no hole, and is that of the depth of r²SCAN's 1s level, for the metals too. A shift with the hole comes from the cost in total energy of taking an electron from one atom's O 1s, In 3d, Ga 2p or Zn 2p shell and out of the cell, while the valence electrons relax, without spin, and the atoms and the other core electrons are held. That cost less the 1s level's depth is set against its mean over eight O, or two atoms of that metal, drawn at random from the perfect cell, and the difference is added to the initial-state shift. A defect's cell is aligned with the perfect one on the levels of the half of the atoms that lie furthest from the defect. The atoms described are any hydroxyl's O, the nearest metal to any H on metal and, where electrons are trapped, the nearby metal or pair of metals whose spheres gain most s electrons in r²SCAN. Beside an H, those must also match the metals that hold the electrons in our DFT code. If that leaves no O or no metal, the most changed one is added, which is that within 4 Å whose 1s level the defect moves most, up or down. In, Ga and Zn count as bonded to O within 2.65, 2.35 and 2.5 Å, and to H within 2.45, 2.2 and 2.25, and H to O within 1.3.", "film's_making": "The film is modelled by 8 cubic, periodic and stoichiometric cells of 180 atoms, with no surface and no hydrogen of their own. A learned potential cooled each from a melt, at 10 K/ps from 1,900 to 700 K, at no pressure. r²SCAN relaxed the cells to zero pressure, though a cube keeps a shear stress of about 1 GPa, and aged them: it put a vacancy (neutral, and +2) or a proton at each O, or a hydride beside each metal atom, relaxed, undid that and relaxed again, and kept any form that was over 0.04 eV lower with no O–O or metal–metal bond. A wider search can still find lower ones. A sputtered or ALD film isn't made so, and its structure may differ.", "known_errors": "An initial-state shift can have the wrong sign beside a defect: in our first 450 or so defects, r²SCAN's hole added 0.4 to 1.0 eV at a hydroxyl, and took 0.3 to 1.0 eV from a metal with trapped electrons, 0.2 ± 0.1 from a hydride's metal and 0.1 ± 0.2 from an O beside a vacancy. Beside a charged defect that was alone, with no free carriers, the shifts would be roughly 0.2 eV higher for each positive charge and lower for each negative one, which can be 100% of them, and that isn't added. The few drawn atoms leave the zero of the shifts with a hole unsure by about 0.04 eV, or 8% of a shift of 0.5 eV. In five defects' cells, a cutoff of 600 eV or four k-points moved r²SCAN's shifts by at most 0.01 eV, or 2% of their mean size. Between gases, such shifts were within about 5% of those of PySCF with all electrons, though each metal had only two or three gases. No larger cell was tried, and no second code has repeated a film.", "lab_check": "Against hydroxyls' measured O 1s shifts in eight crystalline hydroxides and oxyhydroxides, r²SCAN's were 14% (0.16 eV) off on average, mostly too small, which passes our bar of 25%. LAK's and HSE06's were 12% off. In amorphous InGaZnO₄, ZnGa₂O₄ and ZnAl₂O₄, seven separations of O 1s from a metal's line, less the same in that metal's own oxide, were 92% (0.23 eV) off in r²SCAN, which misses that bar, though the sources themselves scatter by 0.1 to 0.3 eV. The shifts of metal–metal bonds in GaSe and InSe had the right sign and were 33% too small, but are too few for a test. No shift at a vacancy or a hydride was checked.", "series": "XPS shifts: oxygen vacancies in amorphous In–Ga oxide (In:Ga = 2:1)", "cell": {"name": "cell 2, site 104", "atoms_with_no_defect": "In48 Ga24 O108", "side_Å": 13.15, "film's_density_g/cm³": 6.44}, "charge": "+2", "metals_about_the_vacant_site_in_the_perfect_film": "InGa2", "atoms_within_4_Å_of_the_defect_or_described_below,_by_their_numbers_in_this_cell,_xyz_in_Å": "the vacant site: 0.00 0.00 0.00; O 88: 0.01 1.83 0.08; Ga 54: -1.08 1.14 1.44; In 13: -0.91 -1.98 -1.10; Ga 49: 1.54 1.75 -1.13; O 141: 0.60 0.66 2.51; O 157: -0.51 -2.61 1.07; O 158: 2.35 0.12 -1.67; O 110: -2.67 -1.28 -0.39; O 147: 0.18 1.64 -2.54; O 118: 1.09 -2.55 -1.23; O 94: -1.93 -0.28 2.33; O 93: -2.64 1.82 0.34; In 9: -1.43 2.61 -1.33; In 37: 1.58 -2.76 0.79; O 86: -0.66 -1.10 -3.08; In 19: 2.34 1.82 1.93; In 39: 0.24 -1.16 3.40; In 25: 1.16 -0.07 -3.48; O 155: 2.80 2.38 0.07; O 115: -2.65 1.07 -2.45; In 47: -3.86 0.38 -0.80; O 89: -1.46 2.42 2.79", "atoms": [{"line": "O 1s of atom 89", "is": "the most changed O within 4 Å", "neighbours_(and_how_many_O_each_metal_has)": "Ga at 1.90 Å (5 O), Ga at 1.91 Å (4 O), In at 2.25 Å (6 O), In at 2.43 Å (6 O)", "from_the_defect_Å": 3.97, "in_the_perfect_film": "Ga at 2.03 Å (6 O), Ga at 2.03 Å (5 O), In at 2.21 Å (6 O), In at 2.21 Å (6 O)", "moved_from_there_Å": 0.12, "initial-state_shift_in_r²SCAN_eV": 0.4, "of_which_the_change_from_the_perfect_film_eV": 0.58, "shift_with_the_hole_eV": {"r²SCAN": 0.51, "LAK": 0.52, "HSE06": 0.52}}, {"line": "In 3d of atom 13", "is": "the most changed metal within 4 Å", "neighbours": "O at 2.02, 2.09, 2.10, 2.19 and 2.29 Å; nearest metal In at 3.22 Å", "from_the_defect_Å": 2.44, "in_the_perfect_film": "O at 2.08, 2.14, 2.15, 2.20, 2.21 and 2.35 Å; nearest metal In at 3.14 Å", "moved_from_there_Å": 0.3, "initial-state_shift_in_r²SCAN_eV": 0.12, "of_which_the_change_from_the_perfect_film_eV": 0.51, "shift_with_the_hole_eV": {"r²SCAN": 0.09, "LAK": 0.08, "HSE06": 0.11}}], "other_atoms_within_4_Å": {"columns": "the atom (and its neighbours), its distance from the defect in Å, its initial-state shift in r²SCAN, and the change in that from the perfect film, in eV", "rows": ["O 88 (InGa2, was InGa3) 1.83 0.40 0.53", "Ga 54 (5 O, was 6 O) 2.13 0.32 0.44", "Ga 49 (5 O) 2.59 0.11 0.06", "O 141 (In3Ga) 2.66 0.33 0.26", "O 157 (In2Ga, was In3Ga) 2.87 0.31 0.12", "O 158 (InGa2) 2.89 0.28 0.28", "O 110 (In3) 2.98 0.01 0.16", "O 147 (In2Ga2) 3.03 0.06 -0.11", "O 118 (In3) 3.03 -0.08 0.33", "O 94 (In3Ga) 3.04 0.41 0.11", "O 93 (In3Ga) 3.22 0.27 0.20", "In 9 (6 O) 3.26 0.56 -0.01", "In 37 (5 O) 3.28 -0.22 0.06", "O 86 (In3Ga) 3.33 0.27 0.14", "In 19 (5 O) 3.54 -0.11 0.04", "In 39 (5 O, was 6 O) 3.60 0.35 -0.03", "In 25 (5 O, was 6 O) 3.67 -0.09 0.04", "O 155 (In2Ga) 3.67 -0.15 -0.22", "O 115 (In3Ga) 3.76 0.50 0.01", "In 47 (6 O) 3.96 -0.41 0.03"]}, "initial-state_shifts_in_r²SCAN_of_the_cell's_107_O": {"mean_change_from_the_perfect_film_of_the_13_within_4_Å_eV": 0.18, "greatest_eV": {"here": 0.76, "at_the_same_sites_in_the_perfect_film": 0.73}, "number_over_+0.8_eV": {"here": 0, "at_the_same_sites_in_the_perfect_film": 0}}, "rough_addition_to_the_shifts_beside_the_defect_if_it_were_alone,_with_no_background_or_free_carriers,_as_a_point_charge_in_the_film's_calculated_static_permittivity_eV": 0.34, "mean_seconds_for_one_hole_on_16_vCPUs,_with_the_last_two_starting_from_r²SCAN's_orbitals": {"the start in PBEsol": 268, "r²SCAN": 442, "LAK": 651, "HSE06": 2429}, "run_times": ["r²SCAN ground state, with core levels and field gradients, in VASP, 2 runs (179 to 180 atoms): 943 to 988 s each on 16 vCPUs (AMD EPYC, Intel Xeon).", "single points with a core hole in r²SCAN, then LAK, then HSE06, in VASP, 2 runs (179 atoms): 2,982 to 4,603 s each on 16 vCPUs (AMD EPYC, Intel Xeon).", "LAK ground state, with core levels and field gradients, in VASP (179 atoms): 1,067 s on 16 vCPUs (AMD EPYC).", "HSE06 ground state, with core levels and field gradients, in VASP (179 atoms): 3,110 s on 16 vCPUs (AMD EPYC)."]}